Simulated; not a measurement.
{"series": "Core levels after a step on α-cristobalite SiO₂(101) with 4.9 single silanols per nm²: first M(NMe₂)₄ binds at O–H and loses NMe₂ as HNMe₂; and in this step the radical H takes a hydrogen from the grafted group's NMe₂", "what_changes": "the central atom M", "about": "These values are gathered from the members' own records, and the series may have further members that aren't given here. A pair of members is compared in the methods that have both. The methods disagree on it if two put it in opposite orders, each by more than any stated margin, and it's otherwise too close to tell if one is within that margin. Signs are counted likewise. A percentage is null where the mean size is within the margin. Agreement between methods doesn't show that they're right.", "quantities": [{"quantity": "N 1s binding energy from the clean face's vacuum level, in eV", "methods_and_checks": ["Plane-wave PAW DFT in VASP 6.6.1, as the difference of total energies with and without a core hole, corrected on a surface for the hole's periodic images. Each functional takes the same structure, which r²SCAN+rVV10 in our DFT code relaxed, mostly from a learned potential's proposal. Each element's binding energies are tied to one measured line, so the functionals' agreement on their size shows little, and it's their changes between members that test them. The runs have a frozen core, and on our test molecules r²SCAN's 2p shifts of Al, Si, P and S were on average 6 to 7% larger than all-electron PySCF's, by up to 0.6 eV, and some metals' were off by as large a share or more. A small shift whose initial- and final-state parts nearly cancel can be off by a larger one. A member with unlike atoms of an element gives the sort that its note names. Unless the quantity names an element, that atom can be of another element from one member to the next, as the one that binds comes first. Outside metals each face has its own zero, its vacuum level, so a change of binding energy between faces includes that of their potentials, and spectra wouldn't show it as it stands. Members can differ in their site and coverage, and their own records have the known errors."], "members": [{"member": "Sn", "note": "1s of N in C6H17N3Sn, bonded to 2 C and Sn; its own record has a doubt; its sort is unchecked against measurements. Its energy was slow to settle, probably as electrons drifted into a level that the hole pulls down, so every functional's value may include some or all of that transfer.", "HSE06": 404.51, "PBEsol": 404.46}, {"member": "Zr", "note": "1s of N in C6H17N3Zr, bonded to 2 C and Zr; the mean of 2 at 403.10 and 1 at 403.42 in r²SCAN; its sort is unchecked against measurements", "r²SCAN": 403.2, "HSE06": 403.24, "PBEsol": 403.43}]}, {"quantity": "C 1s binding energy from the clean face's vacuum level, in eV", "methods_and_checks": ["Plane-wave PAW DFT in VASP 6.6.1, as the difference of total energies with and without a core hole, corrected on a surface for the hole's periodic images. Each functional takes the same structure, which r²SCAN+rVV10 in our DFT code relaxed, mostly from a learned potential's proposal. Each element's binding energies are tied to one measured line, so the functionals' agreement on their size shows little, and it's their changes between members that test them. The runs have a frozen core, and on our test molecules r²SCAN's 2p shifts of Al, Si, P and S were on average 6 to 7% larger than all-electron PySCF's, by up to 0.6 eV, and some metals' were off by as large a share or more. A small shift whose initial- and final-state parts nearly cancel can be off by a larger one. A member with unlike atoms of an element gives the sort that its note names. Unless the quantity names an element, that atom can be of another element from one member to the next, as the one that binds comes first. Outside metals each face has its own zero, its vacuum level, so a change of binding energy between faces includes that of their potentials, and spectra wouldn't show it as it stands. Members can differ in their site and coverage, and their own records have the known errors."], "members": [{"member": "Sn", "note": "1s of C in C6H17N3Sn, bonded to 3 H and N; its sort is unchecked against measurements", "r²SCAN": 291.46, "HSE06": 291.54, "PBEsol": 291.34}, {"member": "Zr", "note": "1s of C in C6H17N3Zr, bonded to 3 H and N; its sort is unchecked against measurements", "r²SCAN": 290.76, "HSE06": 290.78, "PBEsol": 290.76}], "agreement": {"margin": 0.1, "all methods": {"on_each_member's_sign": {"agree": 2, "disagree": 0}, "on_each_pair's_order": {"agree": 1, "disagree": 0}}, "HSE06 against r²SCAN": {"on_each_member's_sign": {"agree": 2, "disagree": 0}, "on_each_pair's_order": {"agree": 1, "disagree": 0}, "mean_difference": 0.05, "mean_absolute_difference_as_percent_of_the_mean_size": 0.0, "mean_absolute_difference_in_changes_between_members_as_percent_of_their_mean_size": 8.6}, "PBEsol against r²SCAN": {"on_each_member's_sign": {"agree": 2, "disagree": 0}, "on_each_pair's_order": {"agree": 1, "disagree": 0}, "mean_difference": -0.06, "mean_absolute_difference_as_percent_of_the_mean_size": 0.0, "mean_absolute_difference_in_changes_between_members_as_percent_of_their_mean_size": 17.1}}}, {"quantity": "shift from the substrate's own line, of a surface atom that the species has changed, in eV", "methods_and_checks": ["Plane-wave PAW DFT in VASP 6.6.1, as the difference of total energies with and without a core hole, corrected on a surface for the hole's periodic images. Each functional takes the same structure, which r²SCAN+rVV10 in our DFT code relaxed, mostly from a learned potential's proposal. Each element's binding energies are tied to one measured line, so the functionals' agreement on their size shows little, and it's their changes between members that test them. The runs have a frozen core, and on our test molecules r²SCAN's 2p shifts of Al, Si, P and S were on average 6 to 7% larger than all-electron PySCF's, by up to 0.6 eV, and some metals' were off by as large a share or more. A small shift whose initial- and final-state parts nearly cancel can be off by a larger one. A member with unlike atoms of an element gives the sort that its note names. Unless the quantity names an element, that atom can be of another element from one member to the next, as the one that binds comes first. Outside metals each face has its own zero, its vacuum level, so a change of binding energy between faces includes that of their potentials, and spectra wouldn't show it as it stands. Members can differ in their site and coverage, and their own records have the known errors."], "members": [{"member": "Sn", "note": "1s of surface O bonded to Si, and to Sn of the species; its sort is unchecked against measurements", "r²SCAN": -0.91, "HSE06": -0.91, "PBEsol": -0.93}, {"member": "Zr", "note": "1s of surface O bonded to Si, and to Zr of the species; its sort is unchecked against measurements", "r²SCAN": -1.82, "HSE06": -1.82, "PBEsol": -1.74}], "agreement": {"margin": 0.1, "all methods": {"on_each_member's_sign": {"agree": 2, "disagree": 0}, "on_each_pair's_order": {"agree": 1, "disagree": 0}}, "HSE06 against r²SCAN": {"on_each_member's_sign": {"agree": 2, "disagree": 0}, "on_each_pair's_order": {"agree": 1, "disagree": 0}, "mean_difference": 0.0, "mean_absolute_difference_as_percent_of_the_mean_size": 0.0, "mean_absolute_difference_in_changes_between_members_as_percent_of_their_mean_size": 0.0}, "PBEsol against r²SCAN": {"on_each_member's_sign": {"agree": 2, "disagree": 0}, "on_each_pair's_order": {"agree": 1, "disagree": 0}, "mean_difference": 0.03, "mean_absolute_difference_as_percent_of_the_mean_size": 3.7, "mean_absolute_difference_in_changes_between_members_as_percent_of_their_mean_size": 11.0}}}]}